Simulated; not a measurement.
{"formula": "Rb2PaSnSe4", "space_group": "P2/m", "property": "Bader charges", "method": {"name": "r²SCAN+rVV10, with Bader's analysis of the density", "program": "our DFT code", "known_error": "In our tests on over 100 crystals, our DFT code's and VASP's mean charges of an element differed by 0.01 e in the median, and by about 0.3 e at most, in perchlorates, where our DFT code's match a calculation with all the electrons."}, "notes": ["Sites are numbered by element in the order of the structure's list, and are given only where an element's atoms differ by 0.05 e or more.", "A Bader charge is not an oxidation state: in a salt it's usually smaller, and in an alloy it also counts how the atoms share the space.", "Our own script averages the atoms' charges, and gives any maximum of the density on a bond between two like atoms of a non-metal or metalloid to those atoms.", "The values leave out spin–orbit coupling.", "The remaining notes are on the crystal's structure and ground state.", "Few compounds of Pa have been made, so a missing competing phase is likelier than usual.", "A partly filled 5f shell has several states in r²SCAN, and a calculation can end in one that is up to 0.1 eV per atom above the lowest, with another gap and another ranking of the magnetic orders.", "r²SCAN puts the filled 5f levels of protactinium too high and the empty ones too low, so the real gap may be much wider than r²SCAN's.", "r²SCAN+rVV10 can choose the wrong magnetic order, or give one to a crystal that really has none."], "caution": "The crystal's structure or ground state is in some doubt; see the notes after the results.", "structure": {"cell": {"a": 7.608, "b": 4.272, "c": 8.164, "beta": 106.82}, "sites": [["Rb", "1a", 0, 0, 0], ["Rb", "1e", 0.5, 0.5, 0], ["Pa", "1f", 0, 0.5, 0.5], ["Sn", "1g", 0.5, 0, 0.5], ["Se", "2m", 0.2243, 0, 0.6998], ["Se", "2n", 0.2489, 0.5, 0.3006]], "relaxed_in": "r²SCAN+rVV10", "starting_structure": "a calculated one from the Alexandria database"}, "values": {"mean_charges_e": {"Rb": 0.79, "Pa": 2.08, "Sn": 0.97, "Se": -1.15}, "charges_of_unlike_sites_e": {"Se1": -1.19, "Se2": -1.12}, "mean_basin_volumes_Å3": {"Rb": 28.8, "Pa": 22.0, "Sn": 24.3, "Se": 37.5}}, "ground_state": {"method": "r²SCAN+rVV10", "program": "our DFT code", "energy_above_hull_meV_per_atom": 30, "magnetic_order": "ferromagnetic", "kind_of_order_is_decided_in_this_method": false}, "notes_on_the_results": {"notes": ["The remaining notes are on the crystal's structure and ground state.", "The ground state's moments on protactinium are the spins alone, without the orbital moments that spin–orbit coupling brings. The real moments on protactinium, and their order, may be quite different, or they may vanish.", "The magnetic order is undecided, since the lowest states are too close to rank with confidence."]}, "run_times": {"this_property": ["Our DFT code, r²SCAN+rVV10 single point with Bader charges (8 atoms, 144 k-points, spin-polarised): 95 s on 16 vCPUs (Intel Xeon)."]}}